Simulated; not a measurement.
{"formula": "Ba2AuAs3", "space_group": "Fmmm", "property": "electric field gradients and quadrupole couplings", "method": {"name": "r²SCAN+rVV10", "program": "dft", "known_error": "These runs use's own PAW data, which differ from the ground state's."}, "notes": ["The gradients are for atoms at rest. Vzz is the tensor's principal value of largest size. A coupling is the size of eQVzz/h, for the isotope's tabulated quadrupole moment Q (Stone, IAEA, INDC(NDS)-0833, 2021). A site's number counts its element's sites in the structure's order.", "Spin–orbit coupling is left out, which can move the gradients at and beside Au. In our tests it moved some heavy elements' by next to nothing, and Bi's in Bi₂Se₃ by over half."], "caution": "Some of these results are doubtful; see the notes after them.", "values": {"sites": {"Ba1": {"Vzz_1e21_V_per_m2": 0.92, "asymmetry": 0.95, "isotope": "137Ba", "quadrupole_coupling_size_MHz": 5.27, "highest_NQR_line_MHz": 3.0}, "Ba2": {"Vzz_1e21_V_per_m2": 4.57, "asymmetry": 0.94, "isotope": "137Ba", "quadrupole_coupling_size_MHz": 26.1, "highest_NQR_line_MHz": 14.8}, "Au": {"Vzz_1e21_V_per_m2": 32.0, "asymmetry": 0.79, "Vzz_axis": "along a", "isotope": "197Au", "quadrupole_coupling_size_MHz": 423, "highest_NQR_line_MHz": 233}, "As1": {"Vzz_1e21_V_per_m2": 29.9, "asymmetry": 0.67, "isotope": "75As", "quadrupole_coupling_size_MHz": 225, "highest_NQR_line_MHz": 120}, "As2": {"Vzz_1e21_V_per_m2": -25.3, "asymmetry": 0.57, "isotope": "75As", "quadrupole_coupling_size_MHz": 190, "highest_NQR_line_MHz": 100}}}, "structure": {"cell": {"a": 9.238, "b": 9.597, "c": 15.166}, "sites": [["Ba", "8f", 0.25, 0.25, 0.25], ["Ba", "8g", 0.2357, 0, 0], ["Au", "8i", 0, 0, 0.3269], ["As", "8i", 0, 0, 0.1624], ["As", "16m", 0, 0.224, 0.4176]], "relaxed_in": "r²SCAN+rVV10", "starting_structure": "a calculated one from the Alexandria database"}, "ground_state": {"method": "r²SCAN+rVV10", "program": "dft", "energy_above_hull_meV_per_atom": 79, "magnetic_order": "none"}, "notes_on_the_results": {"notes": ["By Löwdin's projections in the DFT code, Au's d orbitals hold 9.61 electrons, and dxy + dx²−y² − (dxz + dyz)/2 − dz² is −0.10, with z along the axis of Vzz. These counts move charge from anions to cations, so they compare only between sites with like neighbours, and to about 0.03 electron. A positive imbalance makes Vzz more positive, but uneven p orbitals, which aren't counted, often outweigh it.", "The gradient at Au is less sure than the known error says. Those of linear gold(I) were 11 to 38% too small, and those of square-planar gold(III) up to 1.9 mm/s off, most of all where the measured one is near zero.", "At Ba1, Ba2, As1 and As2, a coarser mesh of k-points may change the gradient by up to a quarter, or by 0.04 × 10²¹ V/m² where it is small.", "Where the asymmetry is near 1, Vzz's sign and axis say little."]}, "run_times": {"this_property": ["r²SCAN+rVV10 single point with electric field gradients (12 atoms, 600 k-points): 2.2 min on 4 vCPUs (Intel Xeon).", "r²SCAN+rVV10 single point with electric field gradients on a coarser k-mesh as a check (12 atoms, 288 k-points): 56 s on 4 vCPUs (Intel Xeon).", "r²SCAN+rVV10 single point (12 atoms, 288 k-points): 31 s on 16 vCPUs (Intel Xeon).", "Together these used 21 vCPU-minutes."]}}